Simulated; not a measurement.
{"formula": "ZnPu2F8", "space_group": "C2/m", "property": "magnetic ground state among collinear orders", "method": {"name": "r²SCAN", "program": "dft", "known_error": "On compounds of Ce, Yb and the actinides in our tests, it told rightly whether a magnet has a net moment or is an antiferromagnet in 29 of 41, and gave moments to 30 of 43 that have no magnetic order."}, "notes": ["The moments are spins alone, and a site's is that within a sphere whose radius is about 0.4 of its atom's shortest bond.", "The values with spin–orbit coupling rest on a further run, with no atom moved and the spins started along c. All the others leave it out. A small change in an actinide's spin doesn't show that the coupling matters little.", "A partly filled 5f shell has several states in r²SCAN, and a calculation can end in one that is up to 0.1 eV per atom above the lowest, with another gap and another ranking of the magnetic orders.", "The moments on plutonium are the spins alone, without the orbital moment, which opposes the spin and is usually as large or larger. The real moments on plutonium, and their order, may be quite different, or they may vanish. With five 5f electrons plutonium's real moment is about 1 μB at most, and with six it is zero, so a larger spin here doesn't mean a larger real moment.", "r²SCAN puts the filled 5f levels of plutonium too high and the empty ones too low, so the real gap may be much wider than r²SCAN's, as it was by 1.5 to 2 eV in our tests of three dioxides.", "With spin–orbit coupling a gap in r²SCAN is usually too narrow, so it needn't be nearer the real one than the gap without."], "caution": "Some of these results are doubtful; see the notes after them.", "values": {"magnetic_order": "antiferromagnetic", "kind_of_order_is_decided_in_this_method": true, "net_moment_μB_per_formula_unit": 0.0, "site_moments_μB": {"Pu": [4.32, -4.32]}, "with_spin_orbit": {"sizes_of_spin_moments_μB": {"Pu": 4.18}}, "without_it_on_the_same_k_points": {"sizes_of_spin_moments_μB": {"Pu": 4.32}}, "list_of_orders": [{"order": "the ground state's order (spins opposed in all of the Pu–Pu pairs at 3.95 Å, all at 4.03 Å, all at 4.11 Å and none at 4.69 Å)", "energy_meV_per_magnetic_atom": -2.7}, {"order": "spins opposed in all of the Pu–Pu pairs at 3.95 Å, half at 4.03 Å, all at 4.11 Å and none at 4.69 Å", "energy_meV_per_magnetic_atom": -1.9}, {"order": "spins opposed in none of the Pu–Pu pairs at 3.95 Å, all at 4.03 Å, all at 4.11 Å and all at 4.69 Å", "energy_meV_per_magnetic_atom": -1.8}, {"order": "spins opposed in none of the Pu–Pu pairs at 3.95 Å, all at 4.03 Å, none at 4.11 Å and none at 4.69 Å", "energy_meV_per_magnetic_atom": -1.5}, {"order": "parallel spins", "energy_meV_per_magnetic_atom": 0}]}, "structure": {"cell": {"a": 9.868, "b": 7.33, "c": 4.695, "beta": 108.66}, "sites": [["Zn", "2a", 0, 0, 0], ["Pu", "4i", 0.3249, 0, 0.6469], ["F", "4i", 0.1206, 0, 0.7523], ["F", "4i", 0.4176, 0, 0.1988], ["F", "8j", 0.1474, 0.1874, 0.2631]], "relaxed_in": "r²SCAN", "starting_structure": "a calculated one from the Alexandria database"}, "ground_state": {"method": "r²SCAN", "program": "dft", "energy_above_hull_meV_per_atom": 89}, "notes_on_the_results": {"notes": ["By their coarse meshes of k-points, the list's energies can be several meV off.", "Spins are opposed in all of the Pu–Pu pairs at 3.95 Å and in all at 4.03 Å. The spins form alternating (110) layers, 2.0 to 3.7 Å apart.", "This is the lowest state found from 12 collinear starts. The list's distances and energies, per Pu, are from rougher runs with fewer k-points, on the structure relaxed from parallel spins. With the full k-points, and relaxed only where that promised a gain, this state lies 2.5 meV per Pu below parallel spins. Relaxing this order promised next to no gain, so its structure is the one to which the parallel start relaxed. The list leaves out further states, from −1.3 up."]}}